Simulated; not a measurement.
{"material": "amorphous Si₈₉B₁₁ oxide", "family": "silicate glasses and oxynitrides", "design": {"base": "Si", "second": "B", "second_percent": 11, "third": null, "third_percent": 0, "fourth": null, "fourth_percent": 0, "nitrogen": 0}, "nominal_atomic_percent": {"B": 3.74, "O": 66.04, "Si": 30.22}, "method": "One cell of this glass, which learned potentials quenched from the melt and DFT then relaxed. One cell's values scatter about the glass's. Springs kept the hot anions from pairing. So fast a quench leaves more disorder than a real glass has, and the composition may really crystallise or unmix. VASP then calculated the cells in r²SCAN+rVV10 at one k-point, without spin. A cell counts as relaxed if no force is over 0.15 eV/Å. A learned potential proposes how the ions follow a strain or a field, and directions in which it slides are pinned. That can leave one cell's modulus a fifth too high. The moduli are Voigt's averages, an upper bound. Neighbours are counted within 1.32 times the cation's usual distance to its three nearest anions, and their means are over the cations. The mean bond length averages each kind of bond's median. The formation energy is from the elements' crystals and molecules, whose runs had their own cutoff and k-meshes, with no correction. The electrons' responses are plain r²SCAN's. The spectrum is of independent electrons on a finer mesh, with the empty bands raised by HSE06's shift. Tauc's line is fitted where α is 30,000 to 200,000 per cm, and no gap is given where it ends well below the cells' lowest transitions. The index is at 633 nm, from ε∞ in a finite field, with that spectrum's dispersion.", "check_against_measurements": {"summary": "Against measurements on dense films and bulk glasses of oxides and oxynitrides, this method's mean error, and its root-mean-square error in a change, were: density 1% low and 5% (45 cases); Young's modulus 18% low and 21% (29 cases); index 1% high and 3% (34 cases); dielectric constant κ 3% low and 37% (76 cases); Tauc gap 13% low and 23% (31 cases, and 1 with no value). Over amorphous materials of all sorts, they were 1% high and 2% for 50 bond lengths, and 1% high and 13% for 53 coordination numbers. No formation energy or thermal conductivity was compared.", "properties": {"density": {"bar": "met", "least_change_taken_as_resolved": "12%"}, "Young's modulus": {"bar": "missed, with an error in a change of 21% (23% among films), against a bar of 11% and 64% for predicting no change", "least_change_taken_as_resolved": "26%"}, "refractive index": {"bar": "missed, with an error in a change of 4.1% among films, against a bar of 3.5% and 19% for predicting no change", "least_change_taken_as_resolved": "7%"}, "dielectric constant κ": {"bar": "missed, with an error in a change of 37% (45% among films), against a bar of 15% and 90% for predicting no change", "least_change_taken_as_resolved": "57%"}, "Tauc gap": {"bar": "missed, with an error in a change of 23%, against a bar of 9% and 39% for predicting no change", "least_change_taken_as_resolved": "26%"}, "mean bond length": {"bar": "missed, with an error in a change of 2.7% among films, against a bar of 2% and 22% for predicting no change", "least_change_taken_as_resolved": "4%"}, "mean coordination number": {"bar": "missed, with an error in a change of 13% (15% among films), against a bar of 10% and 69% for predicting no change", "least_change_taken_as_resolved": "17%"}}}, "atoms_in_the_cell": {"B": 4, "O": 66, "Si": 30}, "density_g_per_cm3": 2.089, "youngs_modulus_gpa": 56.397, "mean_coordination": 3.882, "mean_bond_length_angstrom": 1.599, "formation_energy_ev_per_atom": -2.912, "static_dielectric_constant": 3.499, "refractive_index": 1.44, "tauc_gap_ev": 8.355, "bulk_modulus_gpa": 29.775, "shear_modulus_gpa": 23.81, "electronic_dielectric_constant": 2.054, "hse06_gap_between_levels_at_gamma_ev": 7.316, "failures": [], "structure_from_the_learned_potential": {"cubic_cell_side_angstrom": 11.543, "positions_angstrom": {"B": [[1.984, 5.504, 7.378], [3.699, 9.702, 5.83], [2.502, 8.376, 1.01], [9.837, 0.306, 6.473]], "O": [[2.366, 7.878, 2.266], [10.363, 4.278, 3.082], [3.047, 9.611, 0.793], [9.633, 0.027, 5.124], [4.231, 10.194, 6.998], [1.987, 1.088, 5.068], [10.645, 1.608, 10.378], [3.356, 8.392, 5.805], [7.832, 6.209, 6.364], [8.308, 0.592, 9.294], [9.096, 7.55, 1.772], [3.218, 11.413, 10.248], [2.106, 2.339, 9.808], [3.083, 5.86, 6.649], [6.388, 5.887, 2.556], [2.043, 7.601, 11.509], [3.386, 3.316, 1.668], [6.787, 7.828, 4.557], [2.396, 4.593, 11.016], [0.94, 9.262, 9.82], [4.299, 5.674, 0.895], [4.743, 3.444, 11.041], [9.291, 7.164, 4.372], [9.705, 9.592, 3.244], [6.602, 2.498, 9.561], [1.917, 6.623, 4.468], [10.003, 10.797, 7.336], [8.637, 3.988, 7.522], [4.006, 1.387, 3.435], [8.804, 3.115, 5.021], [8.812, 6.697, 10.824], [4.667, 0.99, 5.892], [0.115, 3.27, 0.938], [3.272, 0.97, 7.935], [1.538, 1.768, 2.616], [0.222, 11.261, 3.604], [10.29, 10.667, 10.259], [10.967, 8.043, 0.012], [0.477, 6.721, 9.547], [5.194, 7.874, 2.248], [9.261, 3.239, 0.12], [1.143, 5.38, 2.324], [11.117, 2.148, 4.278], [6.311, 6.999, 11.409], [9.872, 1.599, 6.915], [11.074, 9.425, 5.411], [0.948, 0.138, 8.977], [8.665, 8.708, 6.37], [10.961, 8.332, 7.741], [4.572, 6.465, 4.527], [2.098, 4.562, 8.364], [9.836, 6.098, 8.146], [3.319, 0.679, 1.079], [0.02, 3.951, 9.989], [8.921, 2.155, 2.567], [11.442, 7.583, 2.999], [7.298, 5.978, 8.897], [7.369, 1.856, 7.07], [6.882, 2.381, 0.731], [7.075, 4.623, 11.076], [10.583, 5.589, 0.812], [1.034, 11.161, 0.052], [8.793, 0.649, 0.376], [0.766, 6.09, 7.095], [5.83, 0.276, 8.297], [3.5, 10.523, 4.74]], "Si": [[0.737, 7.89, 10.619], [9.888, 7.977, 3.114], [10.154, 9.279, 6.745], [11.27, 6.789, 8.113], [1.339, 6.856, 2.994], [9.45, 0.489, 10.438], [8.118, 7.491, 5.429], [4.552, 0.215, 7.319], [2.38, 0.854, 9.245], [7.043, 1.307, 8.569], [3.548, 0.626, 4.779], [3.088, 1.824, 2.172], [8.38, 5.568, 7.744], [9.849, 6.972, 0.467], [10.79, 3.05, 11.102], [1.645, 3.892, 9.763], [8.458, 2.113, 1.016], [3.681, 4.27, 0.398], [5.752, 7.041, 3.581], [2.666, 11.061, 0.195], [7.353, 6.096, 10.522], [8.686, 2.678, 6.582], [0.363, 10.728, 10.154], [0.823, 1.195, 3.927], [3.237, 6.853, 5.362], [11.352, 4.605, 1.83], [5.577, 6.59, 1.266], [10.542, 10.484, 4.293], [6.326, 3.206, 10.981], [9.785, 2.905, 3.738]]}}, "structure_relaxed_by_dft": {"cubic_cell_side_angstrom": 11.556, "positions_angstrom": {"B": [[1.99, 5.499, 7.389], [3.687, 9.713, 5.849], [2.498, 8.39, 1.009], [9.854, 0.302, 6.489]], "O": [[2.37, 7.879, 2.262], [10.381, 4.283, 3.08], [3.037, 9.63, 0.791], [9.653, 0.016, 5.137], [4.207, 10.218, 7.022], [1.981, 1.098, 5.077], [10.651, 1.618, 10.375], [3.379, 8.394, 5.819], [7.864, 6.217, 6.372], [8.316, 0.592, 9.297], [9.113, 7.554, 1.772], [3.209, 11.436, 10.258], [2.094, 2.345, 9.835], [3.085, 5.864, 6.652], [6.408, 5.897, 2.553], [2.039, 7.617, 11.519], [3.394, 3.323, 1.676], [6.802, 7.827, 4.563], [2.396, 4.601, 11.041], [0.935, 9.275, 9.824], [4.302, 5.688, 0.904], [4.751, 3.459, 11.061], [9.313, 7.175, 4.376], [9.732, 9.6, 3.248], [6.616, 2.502, 9.58], [1.924, 6.641, 4.473], [10.024, 10.804, 7.352], [8.647, 3.988, 7.531], [4.001, 1.374, 3.437], [8.82, 3.122, 5.028], [8.824, 6.69, 10.845], [4.661, 0.99, 5.901], [0.118, 3.271, 0.935], [3.266, 0.988, 7.948], [1.537, 1.784, 2.622], [0.225, 11.28, 3.606], [10.298, 10.682, 10.268], [10.979, 8.049, 0.004], [0.483, 6.725, 9.557], [5.201, 7.884, 2.253], [9.274, 3.246, 0.119], [1.156, 5.381, 2.327], [11.124, 2.15, 4.282], [6.318, 7.003, 11.422], [9.882, 1.6, 6.925], [11.103, 9.438, 5.421], [0.942, 0.141, 8.983], [8.686, 8.722, 6.366], [10.974, 8.324, 7.744], [4.579, 6.47, 4.524], [2.116, 4.572, 8.388], [9.853, 6.089, 8.169], [3.307, 0.691, 1.074], [0.02, 3.967, 10.002], [8.938, 2.156, 2.568], [11.46, 7.584, 2.993], [7.314, 5.983, 8.909], [7.38, 1.857, 7.08], [6.89, 2.388, 0.737], [7.086, 4.627, 11.092], [10.609, 5.596, 0.809], [1.026, 11.177, 0.046], [8.807, 0.658, 0.368], [0.764, 6.075, 7.107], [5.824, 0.29, 8.31], [3.484, 10.535, 4.756]], "Si": [[0.737, 7.9, 10.624], [9.908, 7.984, 3.112], [10.176, 9.287, 6.755], [11.285, 6.783, 8.124], [1.345, 6.86, 2.998], [9.459, 0.493, 10.44], [8.137, 7.498, 5.433], [4.544, 0.224, 7.335], [2.37, 0.867, 9.256], [7.048, 1.311, 8.58], [3.54, 0.625, 4.788], [3.087, 1.829, 2.175], [8.395, 5.567, 7.756], [9.866, 6.975, 0.467], [10.804, 3.055, 11.112], [1.646, 3.903, 9.781], [8.469, 2.118, 1.016], [3.684, 4.281, 0.406], [5.764, 7.046, 3.584], [2.66, 11.081, 0.193], [7.362, 6.1, 10.535], [8.697, 2.679, 6.59], [0.356, 10.74, 10.159], [0.82, 1.204, 3.931], [3.246, 6.86, 5.368], [11.375, 4.609, 1.829], [5.586, 6.6, 1.268], [10.566, 10.494, 4.301], [6.333, 3.211, 10.997], [9.795, 2.913, 3.739]]}}, "run_times": ["melt and quench on the learned potential PET-MAD-S 1.6 (with VASP's single points, to correct its pressure), 6 runs (98 to 103 atoms): 2,919 to 8,096 s each on 4 vCPUs (AMD EPYC, Intel Xeon).", "r²SCAN+rVV10 relaxation in VASP, 6 runs (98 to 103 atoms): 263 to 669 s each on 16 vCPUs (AMD EPYC, Intel Xeon).", "r²SCAN response to a field in VASP, 4 runs (100 to 103 atoms): 1,562 to 2,490 s each on 16 vCPUs (AMD EPYC).", "r²SCAN response to a field in VASP (again, by damped steps, as the Born charges had missed their sum rule), 4 runs (100 to 103 atoms): 1,241 to 2,941 s each on 16 vCPUs (AMD EPYC, Intel Xeon).", "r²SCAN+rVV10 force constants in VASP, 4 runs (100 to 103 atoms): 507 to 812 s each on 16 vCPUs (AMD EPYC, Intel Xeon).", "r²SCAN+rVV10 elastic constants in VASP, 6 runs (98 to 103 atoms): 708 to 1,563 s each on 16 vCPUs (AMD EPYC).", "HSE06 levels in VASP, 4 runs (100 to 103 atoms): 151 to 176 s each on 16 vCPUs (AMD EPYC, Intel Xeon).", "r²SCAN optical spectrum in VASP, 4 runs (100 to 103 atoms): 346 to 772 s each on 16 vCPUs (AMD EPYC, Intel Xeon)."]}